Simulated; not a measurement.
{"property": "energy of a planar fault", "host": "NiAl", "host_structure": "B2", "fault": "antiphase boundary on (1 1 0), with a shift of 1/2[1 -1 1]", "series": ["The antiphase boundary on (1 1 0), with a shift of 1/2[1 -1 1] in B2 crystals", "Planar faults in B2 NiAl"], "definition": "The energy is the excess over the perfect crystal, for each unit of the fault's area. As it relaxed, its two sides moved 0.8 Å sideways from the ideal structure's.", "method": "r²SCAN, with plane waves and PAW, in a periodic cell of 24 atoms with no vacuum, and one fault in its 24 Å. The learned potential PET-MAD relaxed 4 shaken starts, and 4 in cells doubled in the plane. r²SCAN relaxed the ideal structure, the potential's lowest and a shake of the best, with the atoms and the cell's third vector free. No atom was added or removed. The plane waves faded out smoothly about a cutoff of 480 eV, with Gaussian smearing of 0.2 eV, and energies are taken to zero width. It was relaxed on 14×10×2 (generalised) k-points, and its energy is on 28×20×4 (generalised). The DFT code's search for lower electronic states ran on each final structure, and included magnetic ones. PBEsol, RPBE and LDA repeated it as single points on r²SCAN's structures, at 360, 360 and 360 eV. The structures were scaled by 0.999 for PBEsol, 1.018 for RPBE and 0.989 for LDA, which brings the pure host to that functional's own volume. There is no spin–orbit coupling, and no vibration or temperature. Neighbours are listed out to 3.03 Å, or to 1.22 times the nearest one's distance if that is more.", "known_errors": "This method missed its check against measurements. On 15 faults in eight ordered metals the median error was 41% (57 mJ/m²), 13 were too high, seven of them twofold or more, and only 52 of 75 pairs were in the right order. Cells half as long again moved 14 faults' energies by 1.2 mJ/m² (0.5%) on average, and at most by 9 (2.5%). A search with about three times the starts changed none of 19 boundaries drawn at random. A metal's expansion is an estimate, corrected by the finer mesh's stress and a guessed stiffness, and can differ by 0.05 Å from its relaxed structure's.", "fault_energy_mJ_per_m2": {"r2SCAN": 550, "PBEsol": 518, "RPBE": 449, "LDA": 544}, "agreement": "The methods agree on the sign. They span 101, or 20% of their mean size.", "at_the_fault_r2SCAN": {"energy_for_each_cell_of_the_plane_meV": 398.2, "area_of_that_cell_ang2": 11.6, "on_the_coarser_mesh_mJ_per_m2": 542, "expansion_along_the_normal_ang": 0.09, "nearest_inequivalent_atoms": [{"element": "Al", "height_ang": -5.09, "neighbours_ang": "4 Ni at 2.478, 4 Ni at 2.482, 3 Al at 2.859, 2 Al at 2.864, 1 Al at 2.890", "bader_charge_e": 1.93}, {"element": "Ni", "height_ang": -5.08, "neighbours_ang": "2 Al at 2.476, 6 Al at 2.484, 1 Ni at 2.835, 2 Ni at 2.864, 3 Ni at 2.874", "bader_charge_e": -1.92}, {"element": "Ni", "height_ang": -3.07, "neighbours_ang": "2 Al at 2.449, 6 Al at 2.480, 1 Ni at 2.835, 4 Ni at 2.864, 1 Ni at 2.874", "bader_charge_e": -2.0}, {"element": "Al", "height_ang": -3.05, "neighbours_ang": "2 Ni at 2.468, 6 Ni at 2.481, 2 Al at 2.827, 3 Al at 2.863, 1 Al at 2.890", "bader_charge_e": 1.96}, {"element": "Al", "height_ang": -1.08, "neighbours_ang": "2 Ni at 2.449, 2 Ni at 2.477, 2 Ni at 2.484, 1 Ni at 2.497, 2 Al at 2.736, 2 Al at 2.827, 2 Al at 2.864", "bader_charge_e": 1.84}, {"element": "Ni", "height_ang": -1.04, "neighbours_ang": "2 Al at 2.468, 2 Al at 2.477, 2 Al at 2.484, 1 Al at 2.497, 2 Ni at 2.673, 4 Ni at 2.864", "bader_charge_e": -1.8}, {"element": "Ni", "height_ang": 1.08, "neighbours_ang": "2 Al at 2.468, 2 Al at 2.477, 2 Al at 2.484, 1 Al at 2.497, 2 Ni at 2.673, 4 Ni at 2.864", "bader_charge_e": -1.8}, {"element": "Al", "height_ang": 3.09, "neighbours_ang": "2 Ni at 2.468, 6 Ni at 2.481, 2 Al at 2.827, 3 Al at 2.863, 1 Al at 2.890", "bader_charge_e": 1.96}]}, "starts_on_the_coarser_mesh_r2SCAN": [{"start": "the ideal structure", "atoms": 24, "energy_mJ_per_m2": 788, "sideways_move_from_the_ideal_ang": 0.0}, {"start": "the potential's lowest", "atoms": 24, "energy_mJ_per_m2": 542, "sideways_move_from_the_ideal_ang": 0.81, "ended": "as the one given"}, {"start": "a shake of the best", "atoms": 24, "energy_mJ_per_m2": 550, "sideways_move_from_the_ideal_ang": 0.83}], "perfect_crystal_r2SCAN": {"space_group": "Pm-3m (221)", "unstrained_cell_to_which_the_indices_refer": {"a_ang": 2.864, "b_ang": 2.864, "c_ang": 2.864, "alpha": 90.0, "beta": 90.0, "gamma": 90.0}, "bulk_modulus_at_fixed_shape_and_sites_GPa": 176, "atoms": [{"element": "Ni", "neighbours_ang": "8 Al at 2.480, 6 Ni at 2.864", "bader_charge_e": -1.94}, {"element": "Al", "neighbours_ang": "8 Ni at 2.480, 6 Al at 2.864", "bader_charge_e": 1.94}]}, "structure_r2SCAN": {"space_group": "C2/m (12)", "cell_ang": [[2.864, 0.0, 0.0], [0.0, 4.05, 0.0], [-1.432, -2.842, 24.389]], "atoms_ang": ["Ni -0.005 2.442 0.954", "Al 1.427 0.417 0.953", "Ni -0.005 0.416 2.979", "Al 1.427 2.442 2.978", "Ni -0.005 2.446 4.999", "Al 1.427 0.420 5.006", "Ni -0.005 0.423 7.037", "Al 1.427 2.444 7.023", "Ni -0.005 2.421 9.049", "Al 1.427 0.397 9.064", "Ni -0.005 0.394 11.074", "Al 1.427 2.424 11.036", "Ni 1.427 -0.374 13.196", "Al -0.005 1.646 13.235", "Ni 1.427 1.649 15.221", "Al -0.005 -0.378 15.207", "Ni 1.427 -0.404 17.233", "Al -0.005 1.626 17.247", "Ni 1.427 1.624 19.271", "Al -0.005 -0.401 19.264", "Ni 1.427 -0.396 21.291", "Al -0.005 1.628 21.293", "Ni 1.427 1.628 23.316", "Al -0.005 -0.398 23.317"]}, "run_times": ["r²SCAN relaxation of the perfect crystal, in the DFT code (2 atoms): 16 s on 8 vCPUs (AMD EPYC).", "a search of a boundary's structures on the learned potential PET-MAD (24 atoms): 40 s on 16 vCPUs (AMD EPYC).", "r²SCAN relaxation of a fault, with single points of it and of the perfect crystal, in the DFT code (24 atoms): 543 s on 16 vCPUs (AMD EPYC).", "PBEsol search for the perfect crystal's volume, in the DFT code (2 atoms): 5 s on 8 vCPUs (AMD EPYC).", "PBEsol single points on r²SCAN's structures, in the DFT code (24 atoms): 137 s on 16 vCPUs (AMD EPYC).", "RPBE search for the perfect crystal's volume, in the DFT code (2 atoms): 7 s on 8 vCPUs (AMD EPYC).", "RPBE single points on r²SCAN's structures, in the DFT code (24 atoms): 201 s on 16 vCPUs (AMD EPYC).", "LDA search for the perfect crystal's volume, in the DFT code (2 atoms): 6 s on 8 vCPUs (AMD EPYC).", "LDA single points on r²SCAN's structures, in the DFT code (24 atoms): 131 s on 16 vCPUs (AMD EPYC)."]}